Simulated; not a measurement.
{"material": "amorphous Si₈₇Al₁₃ oxynitride with 22% N", "family": "silicate glasses and oxynitrides", "design": {"base": "Si", "second": "Al", "second_percent": 13, "third": null, "third_percent": 0, "fourth": null, "fourth_percent": 0, "nitrogen": 22}, "nominal_atomic_percent": {"Al": 4.74, "N": 13.98, "O": 49.57, "Si": 31.71}, "method": "One cell of this glass, which learned potentials quenched from the melt and DFT then relaxed. One cell's values scatter about the glass's. Springs kept the hot anions from pairing. So fast a quench leaves more disorder than a real glass has, and the composition may really crystallise or unmix. VASP then calculated the cells in r²SCAN+rVV10 at one k-point, without spin. A cell counts as relaxed if no force is over 0.15 eV/Å. A learned potential proposes how the ions follow a strain or a field, and directions in which it slides are pinned. That can leave one cell's modulus a fifth too high. The moduli are Voigt's averages, an upper bound. Neighbours are counted within 1.32 times the cation's usual distance to its three nearest anions, and their means are over the cations. The mean bond length averages each kind of bond's median. The formation energy is from the elements' crystals and molecules, whose runs had their own cutoff and k-meshes, with no correction. The electrons' responses are plain r²SCAN's. The spectrum is of independent electrons on a finer mesh, with the empty bands raised by HSE06's shift. Tauc's line is fitted where α is 30,000 to 200,000 per cm, and no gap is given where it ends well below the cells' lowest transitions. The index is at 633 nm, from ε∞ in a finite field, with that spectrum's dispersion.", "check_against_measurements": {"summary": "Against measurements on dense films and bulk glasses of oxides and oxynitrides, this method's mean error, and its root-mean-square error in a change, were: density 1% low and 5% (45 cases); Young's modulus 18% low and 21% (29 cases); index 1% high and 3% (34 cases); dielectric constant κ 3% low and 37% (76 cases); Tauc gap 13% low and 23% (31 cases, and 1 with no value). Over amorphous materials of all sorts, they were 1% high and 2% for 50 bond lengths, and 1% high and 13% for 53 coordination numbers. No formation energy or thermal conductivity was compared.", "properties": {"density": {"bar": "met", "least_change_taken_as_resolved": "12%"}, "Young's modulus": {"bar": "missed, with an error in a change of 21% (23% among films), against a bar of 11% and 64% for predicting no change", "least_change_taken_as_resolved": "26%"}, "refractive index": {"bar": "missed, with an error in a change of 4.1% among films, against a bar of 3.5% and 19% for predicting no change", "least_change_taken_as_resolved": "7%"}, "dielectric constant κ": {"bar": "missed, with an error in a change of 37% (45% among films), against a bar of 15% and 90% for predicting no change", "least_change_taken_as_resolved": "45%"}, "Tauc gap": {"bar": "missed, with an error in a change of 23%, against a bar of 9% and 39% for predicting no change", "least_change_taken_as_resolved": "26%"}, "mean bond length": {"bar": "missed, with an error in a change of 2.7% among films, against a bar of 2% and 22% for predicting no change", "least_change_taken_as_resolved": "4%"}, "mean coordination number": {"bar": "missed, with an error in a change of 13% (15% among films), against a bar of 10% and 69% for predicting no change", "least_change_taken_as_resolved": "17%"}}}, "atoms_in_the_cell": {"Al": 4, "N": 14, "O": 49, "Si": 32}, "density_g_per_cm3": 2.396, "youngs_modulus_gpa": 76.818, "mean_coordination": 3.972, "mean_bond_length_angstrom": 1.67, "formation_energy_ev_per_atom": -2.456, "bulk_modulus_gpa": 51.388, "shear_modulus_gpa": 30.706, "failures": [], "structure_from_the_learned_potential": {"cubic_cell_side_angstrom": 11.176, "positions_angstrom": {"Al": [[8.472, 6.066, 1.727], [8.669, 1.452, 6.573], [0.447, 7.973, 1.799], [6.782, 8.272, 0.899]], "N": [[4.979, 2.379, 1.93], [5.91, 9.11, 10.687], [4.457, 0.085, 6.45], [2.176, 4.263, 7.874], [9.161, 1.56, 1.903], [1.884, 7.207, 0.919], [1.891, 5.8, 5.417], [9.901, 1.254, 5.16], [8.042, 10.172, 0.847], [5.179, 1.216, 4.419], [4.49, 2.876, 6.574], [2.603, 10.701, 4.338], [5.094, 0.219, 0.002], [3.428, 5.894, 10.053]], "O": [[1.531, 9.554, 1.897], [8.445, 5.655, 5.272], [10.645, 6.912, 5.28], [4.0, 10.303, 8.839], [1.96, 10.635, 7.041], [0.882, 7.496, 3.361], [9.546, 9.856, 9.744], [8.551, 4.371, 1.634], [9.022, 3.269, 6.184], [9.218, 10.487, 3.327], [6.95, 1.448, 6.544], [7.49, 7.4, 7.797], [1.303, 4.879, 10.677], [8.293, 9.879, 7.469], [5.352, 4.5, 0.22], [1.76, 8.382, 5.702], [3.069, 9.377, 10.917], [0.559, 2.445, 1.037], [7.828, 7.005, 0.504], [0.536, 3.388, 5.65], [2.976, 0.486, 1.803], [9.319, 0.941, 8.087], [0.874, 6.585, 8.866], [7.374, 0.124, 9.62], [3.055, 1.573, 8.324], [4.524, 5.672, 6.333], [3.168, 4.792, 1.507], [10.647, 11.069, 0.56], [4.114, 4.488, 4.316], [8.482, 8.23, 5.458], [10.288, 8.492, 0.846], [0.398, 0.467, 2.969], [4.622, 3.787, 8.982], [6.536, 4.029, 5.394], [4.053, 7.165, 4.118], [10.886, 5.22, 7.19], [0.068, 10.131, 5.079], [5.086, 9.584, 4.299], [6.292, 5.9, 9.527], [9.225, 5.981, 9.162], [7.31, 2.78, 3.333], [7.543, 4.745, 7.669], [9.123, 6.909, 3.084], [6.251, 7.928, 2.549], [3.959, 8.792, 2.091], [10.057, 7.842, 7.617], [9.878, 3.552, 3.674], [6.757, 0.399, 2.552], [3.453, 2.529, 0.088]], "Si": [[1.953, 5.373, 9.238], [4.24, 3.649, 1.034], [3.534, 3.107, 7.984], [4.895, 8.312, 3.317], [0.992, 7.178, 4.902], [7.879, 4.469, 6.144], [10.279, 2.895, 5.086], [10.418, 0.009, 4.191], [9.687, 9.818, 0.179], [8.29, 0.085, 2.205], [4.113, 1.275, 0.904], [6.044, 1.785, 3.088], [1.939, 10.929, 2.77], [5.407, 1.48, 6.112], [2.436, 5.712, 0.365], [2.731, 8.629, 1.099], [10.788, 1.306, 1.358], [9.164, 6.968, 4.679], [8.671, 10.819, 8.749], [8.591, 8.347, 7.083], [4.977, 4.218, 5.695], [7.641, 6.035, 8.656], [8.728, 3.096, 2.578], [4.943, 5.08, 9.924], [1.112, 4.662, 6.527], [6.673, 10.645, 10.924], [10.541, 6.424, 8.259], [4.45, 9.968, 10.351], [3.337, 0.071, 7.71], [3.559, 5.9, 4.988], [1.607, 9.983, 5.6], [4.303, 10.932, 4.767]]}}, "structure_relaxed_by_dft": {"cubic_cell_side_angstrom": 11.124, "positions_angstrom": {"Al": [[8.469, 6.036, 1.662], [8.642, 1.466, 6.557], [0.4, 7.921, 1.84], [6.77, 8.231, 0.873]], "N": [[4.952, 2.369, 1.93], [5.882, 9.046, 10.615], [4.419, 0.072, 6.434], [2.17, 4.239, 7.862], [9.126, 1.541, 1.875], [1.819, 7.153, 0.947], [1.888, 5.761, 5.41], [9.842, 1.244, 5.125], [8.002, 10.111, 0.819], [5.168, 1.207, 4.415], [4.456, 2.846, 6.568], [2.576, 10.636, 4.334], [5.05, 0.193, 0.006], [3.397, 5.869, 10.043]], "O": [[1.496, 9.513, 1.885], [8.349, 5.631, 5.147], [10.589, 6.818, 5.248], [3.956, 10.224, 8.801], [1.906, 10.625, 7.03], [0.911, 7.538, 3.404], [9.496, 9.797, 9.664], [8.54, 4.346, 1.585], [8.994, 3.273, 6.138], [9.158, 10.409, 3.302], [6.928, 1.429, 6.546], [7.456, 7.421, 7.747], [1.259, 4.853, 10.632], [8.283, 9.89, 7.371], [5.33, 4.513, 0.257], [1.74, 8.334, 5.769], [3.028, 9.295, 10.866], [0.594, 2.435, 1.069], [7.81, 6.967, 0.444], [0.55, 3.35, 5.635], [2.961, 0.477, 1.8], [9.314, 0.983, 8.072], [0.889, 6.589, 8.817], [7.333, 0.127, 9.549], [3.058, 1.554, 8.339], [4.516, 5.639, 6.326], [3.13, 4.77, 1.541], [10.61, 11.02, 0.519], [4.096, 4.45, 4.303], [8.453, 8.205, 5.379], [10.236, 8.449, 0.83], [0.381, 0.453, 2.96], [4.618, 3.773, 8.97], [6.503, 3.962, 5.384], [4.045, 7.126, 4.11], [10.833, 5.195, 7.172], [0.046, 10.052, 5.057], [5.074, 9.544, 4.264], [6.256, 5.897, 9.472], [9.189, 6.01, 9.136], [7.293, 2.774, 3.314], [7.541, 4.783, 7.61], [9.153, 6.887, 3.003], [6.238, 7.867, 2.523], [3.929, 8.728, 2.074], [10.024, 7.834, 7.544], [9.864, 3.537, 3.632], [6.716, 0.399, 2.52], [3.43, 2.533, 0.088]], "Si": [[1.936, 5.359, 9.205], [4.214, 3.642, 1.056], [3.522, 3.086, 7.985], [4.882, 8.262, 3.293], [0.994, 7.144, 4.927], [7.846, 4.465, 6.089], [10.247, 2.877, 5.046], [10.352, 11.114, 4.169], [9.644, 9.767, 0.148], [8.244, 0.071, 2.177], [4.088, 1.269, 0.896], [6.022, 1.782, 3.083], [1.922, 10.87, 2.766], [5.385, 1.457, 6.112], [2.387, 5.671, 0.393], [2.68, 8.563, 1.106], [10.749, 1.298, 1.332], [9.13, 6.933, 4.61], [8.645, 10.795, 8.685], [8.562, 8.346, 7.006], [4.952, 4.177, 5.69], [7.61, 6.058, 8.617], [8.704, 3.078, 2.546], [4.921, 5.077, 9.9], [1.111, 4.628, 6.515], [6.629, 10.59, 10.846], [10.502, 6.426, 8.218], [4.413, 9.879, 10.303], [3.301, 0.064, 7.695], [3.547, 5.866, 4.98], [1.58, 9.931, 5.604], [4.282, 10.875, 4.755]]}}, "run_times": ["melt and quench on the learned potential PET-MAD-S 1.6 (with VASP's single points, to correct its pressure), 6 runs (96 to 104 atoms): 5,469 to 7,789 s each on 4 vCPUs (AMD EPYC).", "r²SCAN+rVV10 relaxation in VASP, 6 runs (96 to 104 atoms): 220 to 524 s each on 16 vCPUs (AMD EPYC, Intel Xeon).", "r²SCAN response to a field in VASP, 4 runs (96 to 104 atoms): 1,194 to 2,447 s each on 16 vCPUs (AMD EPYC, Intel Xeon).", "r²SCAN+rVV10 force constants in VASP, 4 runs (96 to 104 atoms): 389 to 604 s each on 16 vCPUs (AMD EPYC, Intel Xeon).", "r²SCAN+rVV10 elastic constants in VASP, 6 runs (96 to 104 atoms): 537 to 1,073 s each on 16 vCPUs (AMD EPYC, Intel Xeon).", "HSE06 levels in VASP, 4 runs (96 to 104 atoms): 106 to 133 s each on 16 vCPUs (AMD EPYC).", "r²SCAN optical spectrum in VASP, 4 runs (96 to 104 atoms): 468 to 607 s each on 16 vCPUs (AMD EPYC, Intel Xeon).", "r²SCAN response to a field in VASP (again, by damped steps, as the Born charges had missed their sum rule), 2 runs (96 to 104 atoms): 1,887 to 3,807 s each on 16 vCPUs (AMD EPYC)."]}